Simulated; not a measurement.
{"material": "A free film of monoclinic (P2₁/c) ZrO2 with (011) faces, 4 layers of cations thick, at its crystal's own lattice, bare", "series": ["A free film of monoclinic (P2₁/c) ZrO2 with (011) faces, at its crystal's own lattice, bare. What changes is the thickness.", "A free film of a compound in the phase monoclinic (P2₁/c) with (011) faces, 4 layers of cations thick, at its crystal's own lattice, bare. What changes is the compound.", "A free film of ZrO2 with faces that come from the fluorite cube's {110}, 4 layers of cations thick, at its crystal's own lattice, bare. What changes is the phase and its face."], "method": "Plane-wave PAW DFT in VASP 6.6.1, with static nuclei and a 600 eV cutoff, on a neutral periodic film of Zr8O16 with 14 Å of vacuum and a dipole correction. It was cut from the crystal's r²SCAN+rVV10 structure (indexed on a cell of 5.130, 5.234 and 5.291 Å at 90.0°, 99.1° and 90.0°), with a face of 5.130 × 7.442 Å at 83.5°. Energies are on a 3×1 k-mesh that is shifted off Γ. Levels are on a 2×2 one with Γ, which can miss a band's edge, and so are HSE06's energies, as differences from r²SCAN+rVV10's. One-shot HSE06 is HSE06's energy and levels on r²SCAN+rVV10's orbitals, without self-consistency. There is no vibrational energy, substrate or electrode. The learned potential PET-MAD, with an electrostatic term of ours, relaxed 237 arrangements of a face on 1 cut between the layers of cations, with the inside held, and then 10 whole films. It also relaxed 7 starts made from the forms that like films take at another thickness or strain, in a smaller cell or in a like compound. With steps from PET-MAD, r²SCAN+rVV10 relaxed 1 structure. No larger cell was searched, and no other phase unless this film or a like one fell into it. Every atom was free, with no symmetry. The other functionals' values are single points on that structure and on its crystal's. By our own marks, a film keeps its phase if at most a twentieth of its middle layers' bonds break, as few are new, and as vectors they lie within 0.42 Å of the crystal's on average. A bond that moves by over 1.2 Å counts as broken.", "known_errors": ["r²SCAN+rVV10's bare surface energies, as means over Wulff shapes, against 17 measured on oxides, nearly all by calorimetry on powders: 28% off on average (our mark is 25%), and 7 are too large in size; the changes between them are 79% off (mark 50%), and 37 of 49 go the right way. This missed our marks. The measurements disagree too: monoclinic ZrO2 has 3.45 J/m² by its heat of solution (Radha et al., 2009), and 1.93 by that of adsorbing water (Drazin and Castro, 2015).", "r²SCAN+rVV10's shifts of the outer atoms, against 18 from diffraction on TiO2, Al2O3, MgO and ZnO: 64% off on average (our mark is 40%), and 12 are too large in size; 16 of 18 have the right sign. This missed our marks.", "The crystals' ionisation energies in HSE06, one-shot or self-consistent, against 9 from photoemission on oxides and GaN: 7% off on average (our mark is 10%), and 3 are too large in size; the changes between them are 71% off (mark 50%), and 24 of 27 go the right way. This missed our marks.", "A search with twice the effort, from another seed, found a lower form, by over 0.02 J/m², in 0 of 40 bare films that keep their phase. The largest gain was 0.00 J/m², or 0% of their mean surface energy.", "The records give the forms so found, but a film with no such start may have missed as much.", "In PBEsol, Quantum ESPRESSO's energies for each area differ from VASP's by 1.1% on average, in 82 of our bare films.", "On average over the 319 of our bare ZrO2 films that had both, one-shot HSE06 differs from self-consistent HSE06 by 0.2% in the energy for each area, +0.05 eV (+0.6%) in the ionisation energy and +0.12 eV (+2.4%) in the gap."], "thickness_at_the_crystal's_density_nm": 0.74, "r²SCAN+rVV10_phase": "Of the 34 bonds that its middle has as cut, it has broken 0, and it has made 0 new. As vectors they lie 0.19 Å from the crystal's. The coordination there is 6.4. So it keeps its phase.", "energies": {"about": "The film's energy over that of its crystal, for the area of its two faces, so it's their mean.", "surface_energy_J_per_m2": {"r²SCAN+rVV10": 1.733, "r²SCAN": 1.527, "PBEsol": 1.426, "LDA": 1.622, "one-shot HSE06": 1.42, "HSE06": 1.42, "spread_as_percent_of_the_main_value": 18}, "the_compound's_usual_phase": "monoclinic (P2₁/c)", "the_film's_energy_over_that_phase's_crystal_meV_per_cation": {"r²SCAN+rVV10": 1025.8, "r²SCAN": 903.8, "PBEsol": 844.0, "LDA": 960.0, "one-shot HSE06": 840.3, "HSE06": 840.3}}, "r²SCAN+rVV10_stress": {"about": "The film's stress beyond its crystal's, as the mean of its two faces. It's positive where a face would shrink, and x is along the cell's first axis.", "surface_stress_N_per_m": {"xx": -1.9, "yy": 1.72, "xy": 0.44}}, "levels_eV": {"the_top's_vacuum_over_the_bottom's": {"r²SCAN+rVV10": 0.0, "r²SCAN": 0.0, "PBEsol": 0.0, "LDA": 0.0, "HSE06": 0.0}, "about_the_edges": "Against the vacuum beside each face. The film's own edges are its last filled and first empty levels, wherever in the film they lie. The crystal's edges are those of the bulk, placed by the mean potential at the middle layers' cations, so they leave out surface states and confinement.", "the_film's_own_edges": {"r²SCAN+rVV10": {"top": {"ionisation_energy": 6.4, "electron_affinity": 2.14}, "bottom": {"ionisation_energy": 6.39, "electron_affinity": 2.14}, "gap": 4.25}, "one-shot HSE06": {"top": {"ionisation_energy": 7.15, "electron_affinity": 1.71}, "bottom": {"ionisation_energy": 7.15, "electron_affinity": 1.71}, "gap": 5.44}, "HSE06": {"top": {"ionisation_energy": 7.09, "electron_affinity": 1.75}, "bottom": {"ionisation_energy": 7.09, "electron_affinity": 1.75}, "gap": 5.33}}, "the_crystal's_edges": {"r²SCAN+rVV10": {"top": {"ionisation_energy": 6.32, "electron_affinity": 2.18}, "bottom": {"ionisation_energy": 6.32, "electron_affinity": 2.18}, "gap": 4.15}, "one-shot HSE06": {"top": {"ionisation_energy": 7.06, "electron_affinity": 1.75}, "bottom": {"ionisation_energy": 7.06, "electron_affinity": 1.74}, "gap": 5.31}, "HSE06": {"top": {"ionisation_energy": 6.98, "electron_affinity": 1.77}, "bottom": {"ionisation_energy": 6.98, "electron_affinity": 1.76}, "gap": 5.22}}}, "r²SCAN+rVV10_structure": {"about": "Coordinations are Hoppe's effective ones, with their weighted bond lengths. An anion's charge is Bader's, with its hydrogens'. A face's anions are those down to 1.2 Å under its outer layer of cations.", "space_group_within_0.05_A": "P-1", "its_cut_leaves_two_like_faces": true, "the_crystal": {"coordination": 6.7, "bond_A": 2.143, "bader_charge_e": 2.67, "anions": ["4 O on 3 cations at 2.10 Å, -1.31 e", "4 O on 4 cations at 2.21 Å, -1.36 e"]}, "layers_of_cations_from_the_top": {"coordination": [5.2, 6.4, 6.4, 5.2], "bond_A": [2.077, 2.134, 2.134, 2.077], "bader_charge_e": [2.59, 2.66, 2.66, 2.59]}, "spacings_between_them_A": [1.219, 2.407, 1.219], "their_changes_from_the_crystal's_percent": [-21.4, 12.2, -21.4], "each_face's_anions_and_any_foreign_ones_inside": {"top": ["1 O on 2 cations at 1.97 Å, -1.21 e", "4 O on 3 cations at 2.13 Å, -1.33 e"], "bottom": ["1 O on 2 cations at 1.97 Å, -1.21 e", "4 O on 3 cations at 2.13 Å, -1.33 e"]}, "cell_A": [[5.13, 0.0, 0.0], [0.84, 7.395, 0.0], [0.0, 0.0, 20.1]], "fractional_positions": {"O": "0.4276 0.4938 0.6510; 0.9982 0.1284 0.6427; 0.9198 0.6499 0.6368; 0.4093 0.8576 0.6019; 0.5708 0.1689 0.5860; 0.0856 0.3692 0.5467; 0.9712 0.8835 0.5377; 0.6142 0.5147 0.5316; 0.4826 0.9964 0.4684; 0.1256 0.6275 0.4623; 0.0111 0.1419 0.4533; 0.5259 0.3422 0.4141; 0.6874 0.6535 0.3981; 0.1770 0.8612 0.3632; 0.0985 0.3827 0.3573; 0.6692 0.0173 0.3490", "Zr": "0.7763 0.9202 0.6216; 0.7684 0.3884 0.6195; 0.2554 0.6227 0.5721; 0.2388 0.0954 0.5477; 0.8579 0.4157 0.4523; 0.8413 0.8884 0.4279; 0.3283 0.1227 0.3805; 0.3204 0.5909 0.3784"}}, "run_times": ["a crystal's r²SCAN+rVV10 relaxation in VASP, with steps from PET-MAD, 10 runs (12 to 24 atoms): 274 to 1,537 s each on 16 vCPUs (AMD EPYC, Intel Xeon).", "a search of the faces with the learned potential PET-MAD, 2 runs (24 atoms): 109 to 229 s each on 16 vCPUs (AMD EPYC).", "a film's r²SCAN+rVV10 relaxation in VASP, with steps from PET-MAD (24 atoms): 384 s on 16 vCPUs (AMD EPYC).", "relaxations with the learned potential PET-MAD, 2 runs (24 atoms): 26 to 35 s each on 8 vCPUs (AMD EPYC, Intel Xeon).", "a film's single points in VASP, in r²SCAN+rVV10, r²SCAN, PBEsol and the LDA, with Bader's charges by critic2 (24 atoms): 286 s on 16 vCPUs (AMD EPYC).", "a film's one-shot HSE06 single point in VASP, after one in r²SCAN+rVV10 (24 atoms): 271 s on 16 vCPUs (AMD EPYC).", "a film's HSE06 single point in VASP, after one in r²SCAN+rVV10 (24 atoms): 2,112 s on 16 vCPUs (Intel Xeon).", "a crystal's single points in VASP, in r²SCAN+rVV10, r²SCAN, PBEsol and the LDA, with Bader's charges by critic2 (12 atoms): 224 s on 8 vCPUs (AMD EPYC).", "a crystal's one-shot HSE06 single point in VASP, after one in r²SCAN+rVV10, 2 runs (12 atoms): 176 to 197 s each on 8 vCPUs (AMD EPYC).", "a crystal's HSE06 single point in VASP, after one in r²SCAN+rVV10, 2 runs (12 atoms): 1,148 to 1,175 s each on 32 vCPUs (AMD EPYC).", "a crystal's single points in VASP, in r²SCAN+rVV10, r²SCAN, PBEsol and the LDA, with Bader's charges by critic2 (12 atoms): 179 s on 16 vCPUs (AMD EPYC).", "a crystal's r²SCAN+rVV10 relaxation in VASP, with steps from PET-MAD, 2 runs (12 atoms): 330 to 446 s each on 8 vCPUs (Intel Xeon)."]}